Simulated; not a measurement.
{"formula": "Li3NpSb2Se6", "space_group": "C2/m", "property": "band gap", "method": {"name": "HSE06, without phonons or spin–orbit coupling", "program": "dft", "known_error": "We have no test on such magnets, and in our tests on four magnetic dioxides of actinides HSE06 missed the measured gap by 0.3 eV on average."}, "notes": ["Whether the gap is direct is judged in the zone of the magnetic cell, which is twice as large as the crystal's primitive cell and folds its bands.", "Spin–orbit coupling, which is left out, splits a partly filled f shell, and may change this gap markedly.", "The remaining notes are on the crystal's structure and ground state.", "A partly filled 5f shell has several states in r²SCAN, and a calculation can end in one that is up to 0.1 eV per atom above the lowest, with another gap and another ranking of the magnetic orders.", "The ground state's moments on neptunium are the spins alone, without the orbital moments that spin–orbit coupling brings. The real moments on neptunium, and their order, may be quite different, or they may vanish.", "r²SCAN puts the filled 5f levels of neptunium too high and the empty ones too low, so the real gap may be much wider than r²SCAN's.", "r²SCAN can choose the wrong magnetic order, or give one to a crystal that really has none."], "caution": "The crystal's structure or ground state is in some doubt; see the notes after the results.", "structure": {"cell": {"a": 7.095, "b": 12.317, "c": 6.946, "beta": 109.52}, "sites": [["Li", "2a", 0, 0, 0], ["Li", "4g", 0, 0.3197, 0], ["Np", "2d", 0, 0.5, 0.5], ["Sb", "4h", 0, 0.1652, 0.5], ["Se", "4i", 0.2441, 0, 0.7583], ["Se", "8j", 0.2464, 0.1694, 0.2436]], "relaxed_in": "r²SCAN", "starting_structure": "a calculated one from the Alexandria database"}, "values": {"band_gap_eV": 1.84, "gap_type": "indirect", "least_direct_gap_eV": 2.03, "band_gap_with_spin_orbit_eV": null}, "ground_state": {"method": "r²SCAN", "program": "dft", "energy_above_hull_meV_per_atom": 16, "band_gap_eV": 1.32, "band_gap_with_spin_orbit_eV": 1.07, "magnetic_order": "antiferromagnetic", "kind_of_order_is_decided_in_this_method": false}, "notes_on_the_results": {"notes": ["HSE06 with spin–orbit coupling isn't set up here for magnets. The change that the coupling makes in r²SCAN would leave a gap of 1.59 eV, but what it does to this partly filled shell there needn't hold in HSE06.", "The remaining notes are on the crystal's structure and ground state.", "The ground state's band edges weren't searched for again with spin–orbit coupling, so its gap with that may be too wide.", "Its orders lie further apart than couplings of spins could put them, mostly by their fillings of the 5f orbitals, so the order is in doubt."]}, "run_times": {"this_property": ["HSE06 single point with band energies, 2 runs (24 atoms, 18 k-points, bands at 9 k-points, spin-polarised): 24 to 33 min each on 32 vCPUs (Intel Xeon).", "PBEsol+U single point, 2 runs (24 atoms, 4 k-points, spin-polarised): 17 to 87 s each on 4 vCPUs (Intel Xeon).", "PBEsol+U search for the lowest filling of the orbitals (24 atoms, 4 k-points, spin-polarised, light settings): 50 s on 4 vCPUs (Intel Xeon).", "Together these used 30 vCPU-hours."]}}